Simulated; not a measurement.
{"formula": "TmNi2P2", "space_group": "I4/mmm", "property": "vacancy", "of": {"defect": "P vacancy", "charge": 0}, "method": {"name": "r²SCAN supercell, relaxed in a fixed cell", "program": "our DFT code", "known_error": "In 25 pure metals the vacancy's energy was 0.3 eV from the measured one on average and up to 1.1 eV off; no alloy or metallic compound was checked, and of magnetic compounds only two oxides, whose O vacancies were 0.3 and 0.9 eV too high."}, "notes": ["It is in a supercell of 60 atoms that repeats every 9.3 Å.", "The 4f electrons of Tm are held in the core, so their moments are left out, and their number can't change beside a vacancy.", "In the compound the chemical potential of P is at most its element's, and wherever it is lower, the vacancy costs less by as much.", "The remaining notes are on the crystal's structure and ground state.", "Tm is calculated as trivalent, with its 4f electrons held in the core, so their moment and levels are left out. Its PAW file is pslibrary's, regenerated with an added f projector that was set by agreement with VASP."], "structure": {"cell": {"a": 3.828, "c": 9.248}, "sites": [["Tm", "2a", 0, 0, 0], ["Ni", "4d", 0, 0.5, 0.25], ["P", "4e", 0, 0, 0.3773]], "relaxed_in": "r²SCAN", "starting_structure": "a calculated one from the Materials Project"}, "values": {"formation_energy_with_its_atom_put_in_its_element_eV": 2.57, "the_same_with_no_atom_moved_eV": 2.75, "element_as": "black P (space group Cmce; measured enthalpies usually start from red P or else from white P, which lies higher)", "change_of_net_moment_without_4f_moments_muB": 0.0}, "ground_state": {"method": "r²SCAN", "program": "our DFT code", "energy_above_hull_meV_per_atom": 0, "magnetic_order_without_4f_moments": "none"}, "notes_on_the_results": {"notes": ["Relaxing moves the nearest atoms: 4 Ni by 0.05 Å outwards; 1 P by 0.10 Å inwards.", "A learned potential (PET-OMat) gave DFT its first guess, and found no other low minimum by pushing the atoms around this vacancy."]}, "run_times": {"this_property": ["The learned potential PET-OMat, relaxations of a supercell with a vacancy (59 atoms, 1 defect position): 24 s on 16 vCPUs (AMD EPYC).", "Our DFT code, r²SCAN relaxation in a fixed cell, 2 runs (3×3×3 k-mesh, 4 steps): 71 s (60 atoms) and 89 s (59 atoms) on 16 vCPUs (AMD EPYC).", "Our DFT code, r²SCAN single point, 4 runs (59 atoms): from 54 s (3×3×3 k-mesh) to 5.4 min (180 k-points) on 16 vCPUs (AMD EPYC), summing to 10 min.", "Our DFT code, r²SCAN single point, 2 runs (5 atoms): 12 s (324 k-points) and 57 s (2,160 k-points) on 4 vCPUs (AMD EPYC).", "Together these used 3.6 vCPU-hours.", "Its runs, timed or not, include those on the perfect crystal, but not any shared ones behind its element's energy."]}}